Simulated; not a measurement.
{"formula": "C4H4CdN10", "space_group": "Pbcn", "property": "lattice thermal conductivity", "of": {"temperature_K": 300}, "method": {"name": "the phonons' Boltzmann equation with three-phonon, four-phonon and isotope scattering, and wave-like tunnelling between branches, on forces from r²SCAN+rVV10", "program": "The DFT code, and phono3py 4.13, with our own scripts for the force constants, the four-phonon rates and the isotopes' scattering", "known_error": "In our test of r²SCAN near 300 K on 44 crystals that are bonded in three dimensions, it lay typically 13% above single crystals' measured values and 50% above polycrystals', and one in ten was off by a factor of 2. None of those was a metal or a magnet, or held hydrogen. Our first tests had four-phonon rates from the quartic constants alone. With this record's method, on r²SCAN's or r²SCAN+rVV10's forces from the DFT code, 68 crystals' conductivities near 300 K lay a median of 12% above their measured values, and missed them by a factor of 1.3 on average. Most of those have no molecular ion."}, "notes": ["The conductivity is a mean over directions, for the perfect lattice as it is at 0 K, whether or not that survives to this temperature.", "The force constants were fitted to the forces in 36 randomly displaced supercells, with Born charges found by perturbation theory with r²SCAN.", "The strongest bonds set the cubic forces' share, which says little of a loosely held atom.", "The carriers' medians are weighted by the heat that each mode carries, and that of the free path needn't be the product of the other two. These medians follow whichever modes still carry the heat, so more scattering can raise them.", "Branches are counted from the lowest at each wavevector.", "The phonons' mesh has 45 wavevectors, and a listed mode's share of the heat is that of all its equivalent wavevectors together. The modes nearest Γ also stand for the longer waves that the mesh misses, so their shares, and those of the lowest frequencies, depend on the mesh.", "Tunnelling between branches is in the conductivity, and is left out of the shares of the heat and of the medians.", "Hydrogen's zero-point motion is large, and its effect on the force constants is left out. In our test, r²SCAN gave LiH 1.5 times its measured conductivity, and NaH 3 times a pressed pellet's.", "Wavevectors q are in the reciprocal axes of the conventional cell.", "The remaining notes are on the crystal's structure and ground state.", "The gap in r²SCAN+rVV10 is typically 20 to 30% too narrow, by our tests."], "structure": {"cell": {"a": 7.619, "b": 11.062, "c": 9.328}, "sites": [["Cd", "4c", 0, 0.138, 0.25], ["C", "8d", 0.1346, 0.0946, 0.5992], ["C", "8d", 0.2125, 0.3927, 0.2852], ["N", "8d", 0.0269, 0.0549, 0.4927], ["N", "8d", 0.1219, 0.4149, 0.407], ["N", "8d", 0.1931, 0.027, 0.7111], ["N", "8d", 0.1903, 0.2092, 0.6018], ["N", "8d", 0.2116, 0.2819, 0.2214], ["H", "8d", 0.126, 0.3459, 0.4808], ["H", "8d", 0.1427, 0.4973, 0.4501]], "relaxed_in": "r²SCAN+rVV10", "starting_structure": "a measured one from the Crystallography Open Database"}, "values": {"conductivity_W_per_m_K": 2.2, "conductivity_by_axis_W_per_m_K": {"a": 1.9, "b": 2.0, "c": 2.7}, "isotopically_pure_conductivity_W_per_m_K": 2.2, "conductivity_in_100_nm_grains_W_per_m_K": 1.8, "conductivity_by_axis_within_one_100_nm_grain_W_per_m_K": {"a": 1.5, "b": 1.6, "c": 2.2}, "frequency_below_which_heat_is_carried_in_100_nm_grains_cm-1": {"50%": 52, "90%": 151}, "percent_of_heat_by_the_lowest_three_branches_in_100_nm_grains": 56, "lattice_thermal_diffusivity_mm2_per_s": 1.2, "isochoric_heat_capacity_MJ_per_m3_K": 1.76, "heat_carriers": {"median_free_path_nm": 19, "median_speed_km_per_s": 2.4, "median_lifetime_ps": 7.9, "percent_of_heat_capacity_that_carries_half_the_heat": 1.3}, "frequency_below_which_heat_is_carried_cm-1": {"50%": 48, "90%": 137}, "percent_of_heat_by_frequency_cm-1": {"0 to 50": 52, "50 to 75": 25, "75 to 100": 7, "100 to 125": 5, "125 to 150": 3, "150 to 175": 1, "175 to 200": 1, "200 to 225": 1, "over 225": 4}, "percent_of_heat_by_branch": {"1": 30, "2": 19, "3": 14, "4": 5, "5": 8, "6": 1, "7 to 228": 24}, "modes_that_carry_the_most_heat": [{"branch": 1, "at": "q = (1/5, 1/3, 0)", "equivalent_wavevectors": 4, "frequency_cm-1": 27, "speed_km_per_s": 2.7, "lifetime_ps": 20, "percent_of_heat": 5.8}, {"branch": 1, "at": "q = (1/5, 0, 1/3)", "equivalent_wavevectors": 4, "frequency_cm-1": 33, "speed_km_per_s": 2.5, "lifetime_ps": 18, "percent_of_heat": 4.9}, {"branch": 3, "at": "q = (1/5, 0, 0)", "equivalent_wavevectors": 2, "frequency_cm-1": 33, "speed_km_per_s": 3.6, "lifetime_ps": 17, "percent_of_heat": 4.1}, {"branch": 5, "at": "q = (0, 1/3, 0)", "equivalent_wavevectors": 2, "frequency_cm-1": 57, "speed_km_per_s": 4.9, "lifetime_ps": 6.6, "percent_of_heat": 3.8}, {"branch": 2, "at": "q = (0, 0, 1/3)", "equivalent_wavevectors": 2, "frequency_cm-1": 40, "speed_km_per_s": 3.1, "lifetime_ps": 12, "percent_of_heat": 3.4}, {"branch": 1, "at": "q = (1/5, 0, 0)", "equivalent_wavevectors": 2, "frequency_cm-1": 25, "speed_km_per_s": 2.6, "lifetime_ps": 26, "percent_of_heat": 3.3}, {"branch": 2, "at": "q = (1/5, 1/3, 1/3)", "equivalent_wavevectors": 8, "frequency_cm-1": 45, "speed_km_per_s": 2.3, "lifetime_ps": 8.0, "percent_of_heat": 3.3}, {"branch": 1, "at": "q = (1/5, 1/3, 1/3)", "equivalent_wavevectors": 8, "frequency_cm-1": 44, "speed_km_per_s": 2.2, "lifetime_ps": 9.0, "percent_of_heat": 3.2}], "heat_capacity_weighted_anharmonic_linewidth_percent_of_frequency": 2.5, "that_linewidth_without_four_phonon_scattering_percent": 1.4, "cubic_forces_at_classical_thermal_displacements_percent_of_harmonic": 11, "four_phonon_percent_of_heat_carrying_phonons_scattering": 7, "tunnelling_percent_of_conductivity": 17}, "ground_state": {"method": "r²SCAN+rVV10", "program": "dft", "energy_above_hull_meV_per_atom": 155, "magnetic_order": "none"}, "notes_on_the_results": {"notes": ["The isotopes' scattering is by Tamura's formula, with each atom's density of modes from our own sum over 4,385 wavevectors, in place of phono3py's widths.", "The four-phonon rates are our own sum of the golden rule. Beside the quartic constants, their amplitude has the cubic ones in second order, which cancel much of the quartic term where stiff bonds swing. Here four-phonon scattering still gives much of the mean linewidth. Small errors in the fitted constants can spoil that cancellation, so the linewidth may be too high, and the conductivity too low.", "Resonances, which the three-phonon rates already count, are subtracted from the four-phonon ones, and a rate that then falls below zero is set to zero.", "The conductivity may not be converged, since the mesh of phonons has only 45 wavevectors.", "The conductivity would be 7% higher without four-phonon scattering, and unchanged in the relaxation-time approximation.", "Our own correction for the longest sound waves, which phono3py's mesh samples poorly, gives 17% of the conductivity.", "The grains' walls are taken to scatter every phonon. The conductivity in grains includes 0.37 W/(m K) of tunnelling, which was calculated again with the walls' scattering added to the modes' widths. The values by axis within one grain include tunnelling.", "Tunnelling isn't calculated again for the mean values without four-phonon scattering and with one isotope of each element, but is held at 0.37 W/(m K).", "By the fitted force constants, the lowest optical mode at Γ is 61 cm⁻¹, moving the atoms mostly along c, with 83% of its kinetic energy on Cd and 14% on N; and the lowest mode of the waves that double the cell, at q = (1/2, 1/2, 0), is 38 cm⁻¹, with 53% of its kinetic energy on Cd, 35% on N and 11% on C. Under 40 cm⁻¹ the fit can be off by tens of cm⁻¹, and can hide a weak instability. A mode can be low because its atoms are heavy, so these shares needn't show which atom is held most loosely.", "A separate calculation of its harmonic spectrum, by frozen waves, found no imaginary mode at its own wavevectors."]}, "run_times": {"this_property": ["Drawing of randomly displaced supercells: 10 s on 4 vCPUs (AMD EPYC).", "r²SCAN+rVV10 single point, 40 runs: from 32 s (380 atoms, 2 k-points) to 4.9 min (380 atoms, 2×2×2 k-mesh) on 16 vCPUs (Intel Xeon), summing to 47 min.", "r²SCAN DFPT permittivity and Born charges with their ground state (76 atoms, 36 k-points, further k-points of its own for the field's response): 64 s on 16 vCPUs (Intel Xeon).", "phono3py and our own script, phonon Boltzmann transport with three-phonon scattering and randomly sampled four-phonon processes, after a fit of force constants to given forces (76 atoms, 45 three-phonon q-points): 51 min on 16 vCPUs (AMD EPYC).", "Together these used 26 vCPU-hours."]}}